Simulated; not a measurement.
{"formula": "Mn2Au3Zn", "space_group": "Cmmm", "property": "plasma frequency and Fermi velocity", "method": {"name": "r²SCAN", "program": "The DFT code and BoltzTraP2 26.3.1", "known_error": "In our tests on 28 metals, its plasma frequencies missed the measured ones by 13% in the median and were mostly too high, most of all in the magnets Fe and FeSn, at 1.7 and 2.6 times the measured."}, "notes": ["BoltzTraP2 interpolated the bands from 5863 irreducible k-points. The sums over the Fermi surface are at 300 K, without spin–orbit coupling. The plasma frequency is Drude's, unscreened. All electrons are taken to have one mean free path λ, which isn't calculated. Correlations that make electrons heavier are left out.", "These are the figures of the magnetic order that is given, and can change much with that order.", "The remaining notes are on the crystal's structure and ground state.", "A non-collinear magnetic order, of which none was calculated, may be lower.", "r²SCAN can give a metal moments that are too large, or that the real one lacks, and can choose the wrong order.", "r²SCAN's large moments on Mn made several metals' volumes over 5% too large in our tests."], "structure": {"cell": {"a": 4.574, "b": 13.73, "c": 6.193}, "sites": [["Mn", "2a", 0, 0, 0], ["Mn", "2d", 0, 0, 0.5], ["Mn", "4i", 0, 0.3349, 0], ["Au", "4l", 0, 0.5, 0.2517], ["Au", "8n", 0, 0.1696, 0.2546], ["Zn", "4j", 0, 0.3374, 0.5]], "relaxed_in": "r²SCAN", "starting_structure": "a calculated one from the Alexandria database"}, "values": {"plasma_frequency_eV": 5.97, "rms_fermi_velocity_1e5_m_per_s": 8.32, "resistivity_times_mean_free_path_1e-16_ohm_m2": 12.0, "lowest_plasma_frequency_eV": 5.58, "highest_plasma_frequency_eV": 6.17, "resistivity_times_mean_free_path_along_best_axis_1e-16_ohm_m2": 11.2, "resistivity_times_mean_free_path_along_worst_axis_1e-16_ohm_m2": 13.7, "spin_polarisation_of_current_percent": 12}, "ground_state": {"method": "r²SCAN", "program": "dft", "energy_above_hull_meV_per_atom": 6, "magnetic_order": "ferrimagnetic"}, "notes_on_the_results": {"notes": ["The plasma frequency is 6.17 eV along a, 6.14 along c and 5.58 along b, with a root mean square of 5.97.", "The resistivity times λ is 11.2 × 10⁻¹⁶ Ω m² along c, 11.4 along a and 13.7 along b, with a harmonic mean of 12.0.", "The mean plasma frequency is 4.47 eV for the majority spin and 3.96 eV for the minority spin, which add in squares. In these sums the two spins have 0.14 and 0.18 states per eV and atom, with root-mean-square velocities of 9.44 and 7.34 × 10⁵ m/s. With one relaxation time, the current's spin polarisation is 12%, in favour of the majority spin.", "The remaining notes are on the crystal's structure and ground state.", "The crystal's relaxation began in space group P2/m with 12 atoms in the primitive cell, and ended within 0.03 Å of the higher symmetry of space group Cmmm."]}, "run_times": {"this_property": ["r²SCAN single point with band energies, 31 runs (12 atoms, 432 k-points, spin-polarised): from 25 s (bands at 272 k-points) to 1.7 min (bands at 320 k-points) on 16 vCPUs, summing to 32 min.", "BoltzTraP2, band interpolation and Boltzmann transport, 4 runs (12 atoms): from 17 s (14 bands, 123 irreducible k-points) to 34 s (15 bands, 2,172 irreducible k-points) on 4 vCPUs (Intel Xeon), summing to 92 s.", "BoltzTraP2, band interpolation and Boltzmann transport (12 atoms, 15 bands, 5,863 irreducible k-points): 2.2 min on 32 vCPUs (AMD EPYC).", "Together these used 9.8 vCPU-hours."]}}